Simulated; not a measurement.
{"series": "H_Se in monolayer WSe₂", "what_changes": "the biaxial strain", "about": "These values are gathered from the members' own records, and the series may have further members that aren't given here. A pair of members is compared in the methods that have both. The methods disagree on it if two put it in opposite orders, each by more than any stated margin, and it's otherwise too close to tell if one is within that margin. Signs are counted likewise. A percentage is null where the mean size is within the margin. Agreement between methods doesn't show that they're right.", "quantities": [{"quantity": "the neutral defect's formation energy, with every element from its own phase, in eV", "methods_and_checks": ["Plane-wave DFT, of single defects or pairs in free-standing monolayers, in cells of 72 to 252 sites at Γ, with no spin–orbit coupling. Each charge's lowest shape and spin was searched for, and charged cells are corrected to a lone defect. HSE06, r²SCAN+rVV10 and rev-vdW-DF2 are relaxed on their own lattices. The screened hybrid, whose exact exchange follows the sheet's screening, is a single point on HSE06's structure. X_Y is X on a site of Y, v a vacancy, ad an adatom and i an interstitial. The levels missed their lab check, by about 15% of the gap against 12 that were measured on substrates, and ordered those no better than chance. HSE06's type of doping was right in 24 of 26 cases. No formation energy was checked against a measurement."], "members": [{"member": "-2%", "HSE06": 2.32, "r²SCAN+rVV10": 2.27, "rev-vdW-DF2": 2.19}, {"member": "0%", "HSE06": 2.64, "r²SCAN+rVV10": 2.62, "rev-vdW-DF2": 2.54}, {"member": "+2%", "HSE06": 2.88, "r²SCAN+rVV10": 2.87, "rev-vdW-DF2": 2.78}, {"member": "+4%", "HSE06": 3.07, "r²SCAN+rVV10": 3.06, "rev-vdW-DF2": 2.97}], "agreement": {"margin": 0.1, "all methods": {"on_each_member's_sign": {"agree": 4, "disagree": 0}, "on_each_pair's_order": {"agree": 6, "disagree": 0}}, "r²SCAN+rVV10 against HSE06": {"on_each_member's_sign": {"agree": 4, "disagree": 0}, "on_each_pair's_order": {"agree": 6, "disagree": 0}, "mean_difference": -0.0225, "mean_absolute_difference_as_percent_of_the_mean_size": 0.8, "mean_absolute_difference_in_changes_between_members_as_percent_of_their_mean_size": 5.2}, "rev-vdW-DF2 against HSE06": {"on_each_member's_sign": {"agree": 4, "disagree": 0}, "on_each_pair's_order": {"agree": 6, "disagree": 0}, "mean_difference": -0.107, "mean_absolute_difference_as_percent_of_the_mean_size": 3.9, "mean_absolute_difference_in_changes_between_members_as_percent_of_their_mean_size": 3.6}}}, {"quantity": "the (+1/0) level, in eV above the middle of each method's own gap", "methods_and_checks": ["Plane-wave DFT, of single defects or pairs in free-standing monolayers, in cells of 72 to 252 sites at Γ, with no spin–orbit coupling. Each charge's lowest shape and spin was searched for, and charged cells are corrected to a lone defect. HSE06, r²SCAN+rVV10 and rev-vdW-DF2 are relaxed on their own lattices. The screened hybrid, whose exact exchange follows the sheet's screening, is a single point on HSE06's structure. X_Y is X on a site of Y, v a vacancy, ad an adatom and i an interstitial. The levels missed their lab check, by about 15% of the gap against 12 that were measured on substrates, and ordered those no better than chance. HSE06's type of doping was right in 24 of 26 cases. No formation energy was checked against a measurement."], "members": [{"member": "-2%", "note": "HSE06's gap is 2.15 eV.", "HSE06": -0.46, "screened hybrid": -0.45, "r²SCAN+rVV10": -0.45, "rev-vdW-DF2": -0.38}, {"member": "0%", "note": "HSE06's gap is 2.08 eV.", "HSE06": -0.51, "screened hybrid": -0.48, "r²SCAN+rVV10": -0.47, "rev-vdW-DF2": -0.43}, {"member": "+2%", "note": "HSE06's gap is 1.79 eV.", "HSE06": -0.46, "screened hybrid": -0.43, "r²SCAN+rVV10": -0.42, "rev-vdW-DF2": -0.36}, {"member": "+4%", "note": "HSE06's gap is 1.49 eV.", "HSE06": -0.47, "screened hybrid": -0.44, "r²SCAN+rVV10": -0.47, "rev-vdW-DF2": -0.37}], "agreement": {"margin": 0.1, "all methods": {"on_each_member's_sign": {"agree": 4, "disagree": 0}, "on_each_pair's_order": {"agree": 0, "disagree": 0, "too_close_to_tell": 6}}, "screened hybrid against HSE06": {"on_each_member's_sign": {"agree": 4, "disagree": 0}, "on_each_pair's_order": {"agree": 0, "disagree": 0, "too_close_to_tell": 6}, "mean_difference": 0.025, "mean_absolute_difference_as_percent_of_the_mean_size": 5.3, "mean_absolute_difference_in_changes_between_members_as_percent_of_their_mean_size": null}, "r²SCAN+rVV10 against HSE06": {"on_each_member's_sign": {"agree": 4, "disagree": 0}, "on_each_pair's_order": {"agree": 0, "disagree": 0, "too_close_to_tell": 6}, "mean_difference": 0.0225, "mean_absolute_difference_as_percent_of_the_mean_size": 4.7, "mean_absolute_difference_in_changes_between_members_as_percent_of_their_mean_size": null}, "rev-vdW-DF2 against HSE06": {"on_each_member's_sign": {"agree": 4, "disagree": 0}, "on_each_pair's_order": {"agree": 0, "disagree": 0, "too_close_to_tell": 6}, "mean_difference": 0.09, "mean_absolute_difference_as_percent_of_the_mean_size": 18.9, "mean_absolute_difference_in_changes_between_members_as_percent_of_their_mean_size": null}}}, {"quantity": "the (0/-1) level, in eV above the middle of each method's own gap", "methods_and_checks": ["Plane-wave DFT, of single defects or pairs in free-standing monolayers, in cells of 72 to 252 sites at Γ, with no spin–orbit coupling. Each charge's lowest shape and spin was searched for, and charged cells are corrected to a lone defect. HSE06, r²SCAN+rVV10 and rev-vdW-DF2 are relaxed on their own lattices. The screened hybrid, whose exact exchange follows the sheet's screening, is a single point on HSE06's structure. X_Y is X on a site of Y, v a vacancy, ad an adatom and i an interstitial. The levels missed their lab check, by about 15% of the gap against 12 that were measured on substrates, and ordered those no better than chance. HSE06's type of doping was right in 24 of 26 cases. No formation energy was checked against a measurement."], "members": [{"member": "-2%", "note": "HSE06's gap is 2.15 eV. At the charge -1, r²SCAN+rVV10 has another shape or spin than HSE06, and rev-vdW-DF2 starts from that.", "HSE06": 0.55, "screened hybrid": 0.56, "r²SCAN+rVV10": 0.54, "rev-vdW-DF2": 0.51}, {"member": "0%", "note": "HSE06's gap is 2.08 eV. At the charge -1, r²SCAN+rVV10 has another shape or spin than HSE06, and rev-vdW-DF2 starts from that.", "HSE06": 0.54, "screened hybrid": 0.55, "r²SCAN+rVV10": 0.53, "rev-vdW-DF2": 0.43}, {"member": "+2%", "note": "HSE06's gap is 1.79 eV. At the charge -1, r²SCAN+rVV10 has another shape or spin than HSE06, and rev-vdW-DF2 starts from that.", "HSE06": 0.64, "screened hybrid": 0.66, "r²SCAN+rVV10": 0.66, "rev-vdW-DF2": 0.53}, {"member": "+4%", "note": "HSE06's gap is 1.49 eV.", "HSE06": 0.66, "screened hybrid": 0.67, "r²SCAN+rVV10": 0.64, "rev-vdW-DF2": 0.71}], "agreement": {"margin": 0.1, "all methods": {"on_each_member's_sign": {"agree": 4, "disagree": 0}, "on_each_pair's_order": {"agree": 1, "disagree": 0, "too_close_to_tell": 5}}, "screened hybrid against HSE06": {"on_each_member's_sign": {"agree": 4, "disagree": 0}, "on_each_pair's_order": {"agree": 2, "disagree": 0, "too_close_to_tell": 4}, "mean_difference": 0.0125, "mean_absolute_difference_as_percent_of_the_mean_size": 2.1, "mean_absolute_difference_in_changes_between_members_as_percent_of_their_mean_size": null}, "r²SCAN+rVV10 against HSE06": {"on_each_member's_sign": {"agree": 4, "disagree": 0}, "on_each_pair's_order": {"agree": 1, "disagree": 0, "too_close_to_tell": 5}, "mean_difference": -0.005, "mean_absolute_difference_as_percent_of_the_mean_size": 2.5, "mean_absolute_difference_in_changes_between_members_as_percent_of_their_mean_size": null}, "rev-vdW-DF2 against HSE06": {"on_each_member's_sign": {"agree": 4, "disagree": 0}, "on_each_pair's_order": {"agree": 2, "disagree": 0, "too_close_to_tell": 4}, "mean_difference": -0.0525, "mean_absolute_difference_as_percent_of_the_mean_size": 13.0, "mean_absolute_difference_in_changes_between_members_as_percent_of_their_mean_size": null}}}]}